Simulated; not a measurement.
{"material": "amorphous SiO₂/largely crystalline HfO₂ with an oxide layer of 75% Ba and 25% B", "family": "dipole layers between amorphous silica and largely crystalline hafnia", "design": {"dopant": "B", "codopant": "Ba", "share": 75}, "added_cations_1e14_per_cm2": {"B": 1.81, "Ba": 5.44}, "method": "Learned potentials made this structure. NEP89 quenched the two films, and PET-MAD relaxed them, and then, with every mass set to 25 u, melted the middle of the stack at 5000 K, held it at 3200 K for 4.5 ps, cooled it to 1400 K in 9 ps and then to 100 K, and relaxed it. r²SCAN at 500 eV (PAW, Γ point, dipole correction) then relaxed it for up to 12 steps, towards 0.12 eV/Å. Atoms tagged 0 stayed where the potentials put them, and those tagged 2 moved as one body. The undoped stacks' and crystalline oxides' values were calculated beforehand in the DFT code, with the same PAW files. A threshold shift is the vacuum step of a blank, which is the same stack with a layer of HfO₂, less this stack's.", "check_against_measurements": "This method missed its check: for six elements, differences between mean shifts were 0.32 V off, where 0.25 was allowed and predicting no change gives 0.44. That supports a large change's direction, and not its size. The other quantities are unchecked. No measured shift was compared for B. No measured shift was compared for Ba.", "limits": "There is no silicon channel, gate metal or fixed charge, and the layer was put at the interface by hand. The potentials have no explicit long-range electrostatics. PET-MAD's energies favour large dipoles more than r²SCAN's do, so it probably exaggerates differences between layers. The slab's free faces can set its gap. The melt's height is fixed by an assumed volume for each oxide, which the added thickness mostly repeats.", "note": "This is one small glass. Its step scatters from glass to glass by 0.6 to 1.2 V, depending on the layer, so only the mean of many is a prediction. A state's shares are as the DFT code divides it among the atoms, and another division would give other shares.", "zero_of_the_shifts": "The blank only adds HfO₂ to HfO₂, which should shift nothing, yet its vacuum step lies 0.26 ± 0.05 V from that of the stack with no layer, for an unknown cause. So the zero of these shifts is unsure by about that much, and those from the blank were mostly more negative than the measured ones.", "threshold_shift_of_all_cells_V": {"mean": -1.201, "standard_error": 0.093, "cells": 127, "mean_from_the_stack_with_no_layer": -0.94}, "r2SCAN": {"vacuum_step_hafnia_less_silica_eV": 0.231, "slab_gap_eV": 2.789, "highest_filled_state_shares": {"O": 0.93, "Si": 0.0, "Hf": 0.05, "Ba": 0.01, "B": 0.0}, "lowest_empty_state_shares": {"O": 0.54, "Si": 0.45, "Hf": 0.0, "Ba": 0.01, "B": 0.0}, "threshold_shift_V": -2.234, "largest_force_left_eV_per_angstrom": 0.096, "dopants": {"B": {"effective_coordination_number": 2.47, "oxygen_bond_angstrom": 1.314, "share_of_its_oxygens_on_Si": 0.2, "share_of_its_oxygens_on_Hf": 0.6}, "Ba": {"effective_coordination_number": 5.35, "oxygen_bond_angstrom": 2.683, "share_of_its_oxygens_on_Si": 0.46, "share_of_its_oxygens_on_Hf": 0.54}}, "Si_O_Si_bridges": 44, "oxygens_on_one_Si": 8, "O_O_bonds": 0}, "structure_from_the_learned_potentials": {"cell_angstrom": [10.5, 10.5, 30.0], "elements": "O O Si O Si Si Si O O O O Si O O O O O O O Si O Si O Si O Si Si O O Si O Si O O O O O Si O O Si O Si Si O O Si O O O O Si Si O O O Si O Si O O O O O O O O Si O Si Si O Hf O O Hf O Hf O O Hf O Hf O O O O O Hf Hf O O Hf O O O O Hf O O Hf O O O O O O O Hf Hf O O O O Hf O Hf O Hf Hf O O Hf Hf Hf O O Hf O O Hf O Hf O O O O Hf O Hf O O O O O Ba O O O O O Ba Ba Ba B Ba O Ba B O O", "tags": "01110001101101101001010101101101101111000100010111111011000110001001110122111111122221211221121121211211112212212122222112221121222221112211212111111111111111111", "positions_angstrom": [[1.367, 3.552, 9.164], [0.361, 3.729, 11.494], [7.147, 4.207, 9.469], [2.792, 2.722, 11.391], [2.68, 0.043, 7.368], [1.785, 3.06, 7.667], [7.221, 2.867, 6.052], [2.16, 9.011, 12.579], [9.308, 0.768, 9.557], [1.906, 1.447, 7.6], [7.624, 8.44, 15.107], [3.716, 9.331, 12.245], [5.672, 4.278, 8.755], [8.171, 10.468, 16.692], [3.868, 0.457, 12.111], [3.459, 10.0, 8.714], [6.052, 1.699, 18.88], [0.466, 3.497, 6.742], [2.461, 7.602, 8.694], [3.463, 4.341, 13.653], [6.526, 1.433, 5.651], [0.942, 9.964, 13.052], [8.234, 2.994, 7.404], [7.729, 0.83, 9.826], [9.153, 5.465, 6.674], [6.289, 4.08, 12.44], [7.546, 1.424, 12.79], [6.089, 9.77, 6.885], [8.789, 2.472, 13.017], [4.506, 9.491, 14.995], [8.081, 5.749, 8.993], [0.061, 0.067, 10.273], [6.277, 2.464, 12.71], [5.876, 3.805, 6.265], [8.462, 3.356, 15.469], [10.314, 10.026, 11.798], [4.832, 4.684, 12.742], [1.375, 2.844, 10.61], [10.291, 7.312, 7.988], [7.688, 7.738, 7.463], [4.943, 3.433, 7.576], [0.123, 9.433, 14.299], [8.811, 6.591, 7.795], [9.366, 3.856, 6.522], [3.839, 0.305, 6.221], [3.978, 8.538, 10.851], [5.399, 0.698, 6.617], [1.11, 1.263, 10.368], [10.142, 4.563, 13.862], [7.416, 4.714, 13.5], [4.759, 8.897, 13.412], [0.56, 5.007, 12.527], [8.733, 3.818, 13.948], [5.242, 8.067, 8.675], [6.888, 4.592, 11.026], [2.136, 4.964, 12.956], [3.756, 8.474, 9.246], [8.5, 3.417, 5.133], [6.584, 8.789, 8.052], [7.488, 0.534, 11.425], [10.48, 6.385, 12.048], [1.533, 9.385, 7.072], [3.312, 3.668, 7.365], [7.314, 9.8, 9.101], [2.933, 6.591, 19.116], [0.505, 9.265, 9.465], [5.182, 1.82, 7.808], [7.334, 10.005, 15.352], [7.352, 2.47, 9.682], [2.925, 1.658, 12.639], [1.046, 8.33, 8.251], [1.484, 1.029, 13.141], [8.399, 9.604, 23.333], [4.901, 0.539, 24.86], [8.255, 2.672, 17.681], [1.36, 0.149, 19.227], [1.447, 9.404, 21.177], [4.614, 5.288, 19.321], [7.482, 6.924, 19.33], [4.98, 4.989, 17.488], [9.992, 2.538, 20.682], [10.147, 5.471, 23.052], [1.395, 4.352, 23.337], [3.149, 0.216, 23.048], [3.148, 5.463, 23.042], [8.5, 8.99, 21.169], [10.149, 0.221, 23.04], [5.017, 6.949, 20.538], [1.29, 5.386, 19.671], [6.649, 6.939, 24.434], [1.397, 0.538, 24.861], [3.235, 9.345, 19.175], [4.787, 0.216, 19.636], [1.395, 2.98, 24.811], [8.076, 1.628, 20.597], [3.425, 2.674, 13.806], [4.894, 2.981, 24.815], [8.398, 5.084, 19.356], [3.147, 2.937, 22.855], [7.776, 0.366, 13.991], [6.43, 2.825, 20.752], [8.396, 5.791, 24.867], [6.646, 9.711, 19.174], [10.211, 3.932, 19.264], [1.467, 6.843, 21.097], [4.806, 1.56, 21.127], [10.148, 8.194, 22.854], [6.648, 8.192, 22.85], [6.678, 8.233, 20.605], [10.149, 6.941, 24.439], [4.898, 5.79, 24.856], [4.908, 9.376, 21.2], [10.149, 2.945, 22.853], [8.418, 4.107, 21.202], [3.149, 6.936, 24.43], [3.148, 8.189, 22.846], [10.15, 1.688, 24.435], [6.65, 0.22, 23.043], [6.649, 1.686, 24.438], [3.022, 2.713, 20.743], [8.352, 5.012, 17.226], [8.4, 0.538, 24.861], [1.398, 9.603, 23.332], [3.149, 1.686, 24.439], [10.354, 8.129, 20.738], [4.705, 4.112, 21.174], [8.398, 8.233, 24.807], [3.185, 7.965, 20.667], [4.898, 8.231, 24.804], [8.4, 2.98, 24.809], [4.898, 4.348, 23.336], [6.649, 5.467, 23.045], [8.399, 4.355, 23.339], [2.93, 4.039, 19.18], [3.197, 1.387, 19.123], [0.234, 8.89, 18.922], [1.401, 8.231, 24.805], [4.9, 9.602, 23.332], [1.29, 1.604, 20.806], [7.933, 0.889, 18.613], [1.4, 5.79, 24.862], [9.931, 1.023, 19.143], [6.643, 2.941, 22.858], [9.949, 6.429, 19.666], [1.415, 4.12, 21.253], [5.822, 6.161, 15.556], [4.531, 8.204, 15.953], [0.912, 5.799, 17.334], [3.694, 4.872, 15.109], [1.455, 0.267, 17.309], [6.531, 4.347, 19.473], [3.806, 2.657, 16.733], [8.774, 7.984, 12.708], [9.025, 7.809, 17.319], [8.341, 3.704, 16.826], [0.006, 1.256, 15.684], [1.245, 3.508, 16.341], [2.203, 8.354, 16.754], [1.074, 4.661, 16.79], [5.778, 10.448, 15.47], [3.171, 10.328, 15.075]]}, "structure_after_r2SCAN": {"cell_angstrom": [10.5, 10.5, 30.0], "elements": "O O Si O Si Si Si O O O O Si O O O O O O O Si O Si O Si O Si Si O O Si O Si O O O O O Si O O Si O Si Si O O Si O O O O Si Si O O O Si O Si O O O O O O O O Si O Si Si O Hf O O Hf O Hf O O Hf O Hf O O O O O Hf Hf O O Hf O O O O Hf O O Hf O O O O O O O Hf Hf O O O O Hf O Hf O Hf Hf O O Hf Hf Hf O O Hf O O Hf O Hf O O O O Hf O Hf O O O O O Ba O O O O O Ba Ba Ba B Ba O Ba B O O", "tags": "01110001101101101001010101101101101111000100010111111011000110001001110122111111122221211221121121211211112212212122222112221121222221112211212111111111111111111", "positions_angstrom": [[1.367, 3.552, 9.164], [0.322, 3.687, 11.478], [7.136, 4.197, 9.492], [2.781, 2.695, 11.372], [2.68, 0.043, 7.368], [1.785, 3.06, 7.667], [7.221, 2.867, 6.052], [2.08, 9.019, 12.499], [9.296, 0.764, 9.533], [1.906, 1.447, 7.6], [7.515, 8.388, 15.05], [3.653, 9.312, 12.242], [5.672, 4.278, 8.755], [7.998, 10.38, 16.692], [3.842, 0.436, 12.117], [3.459, 10.0, 8.714], [5.806, 1.615, 18.876], [0.466, 3.497, 6.742], [2.461, 7.602, 8.694], [3.408, 4.328, 13.644], [6.526, 1.433, 5.651], [0.895, 9.977, 13.043], [8.234, 2.994, 7.404], [7.725, 0.83, 9.834], [9.153, 5.465, 6.674], [6.247, 4.065, 12.456], [7.494, 1.405, 12.805], [6.089, 9.77, 6.885], [8.744, 2.44, 13.034], [4.372, 9.409, 14.99], [8.081, 5.749, 8.993], [0.044, 0.067, 10.267], [6.229, 2.446, 12.704], [5.876, 3.805, 6.265], [8.437, 3.328, 15.478], [10.264, 10.052, 11.785], [4.789, 4.668, 12.739], [1.362, 2.826, 10.607], [10.291, 7.312, 7.988], [7.688, 7.738, 7.463], [4.943, 3.433, 7.576], [0.05, 9.419, 14.258], [8.811, 6.591, 7.795], [9.366, 3.856, 6.522], [3.839, 0.305, 6.221], [3.968, 8.539, 10.842], [5.399, 0.698, 6.617], [1.106, 1.25, 10.324], [10.087, 4.554, 13.832], [7.366, 4.679, 13.523], [4.651, 8.818, 13.414], [0.511, 4.984, 12.498], [8.694, 3.79, 13.96], [5.242, 8.067, 8.675], [6.863, 4.576, 11.041], [2.088, 4.936, 12.919], [3.756, 8.474, 9.246], [8.5, 3.417, 5.133], [6.584, 8.789, 8.052], [7.476, 0.534, 11.424], [10.428, 6.351, 12.002], [1.533, 9.385, 7.072], [3.312, 3.668, 7.365], [7.314, 9.8, 9.101], [2.68, 6.5, 19.118], [0.505, 9.265, 9.465], [5.182, 1.82, 7.808], [7.196, 9.94, 15.333], [7.346, 2.467, 9.665], [2.899, 1.643, 12.638], [1.046, 8.33, 8.251], [1.444, 1.036, 13.114], [8.143, 9.461, 23.34], [4.645, 0.397, 24.867], [7.995, 2.594, 17.644], [1.114, 0.046, 19.238], [1.203, 9.285, 21.174], [4.368, 5.193, 19.355], [7.231, 6.833, 19.33], [4.752, 4.921, 17.517], [9.771, 2.457, 20.677], [9.89, 5.329, 23.058], [1.138, 4.21, 23.344], [2.893, 0.073, 23.055], [2.891, 5.32, 23.049], [8.253, 8.871, 21.172], [9.893, 0.078, 23.047], [4.77, 6.85, 20.54], [1.04, 5.284, 19.673], [6.392, 6.796, 24.44], [1.14, 0.395, 24.868], [3.003, 9.24, 19.18], [4.55, 0.119, 19.645], [1.138, 2.837, 24.818], [7.848, 1.541, 20.572], [3.399, 2.661, 13.794], [4.637, 2.839, 24.822], [8.147, 4.988, 19.366], [2.89, 2.795, 22.862], [7.672, 0.336, 13.999], [6.188, 2.716, 20.76], [8.139, 5.649, 24.874], [6.42, 9.624, 19.176], [9.963, 3.836, 19.231], [1.219, 6.723, 21.102], [4.573, 1.446, 21.138], [9.891, 8.052, 22.861], [6.391, 8.05, 22.857], [6.432, 8.14, 20.61], [9.892, 6.799, 24.446], [4.642, 5.647, 24.863], [4.659, 9.265, 21.197], [9.893, 2.802, 22.86], [8.188, 4.001, 21.198], [2.892, 6.794, 24.437], [2.892, 8.046, 22.853], [9.893, 1.545, 24.442], [6.393, 0.078, 23.05], [6.392, 1.543, 24.445], [2.774, 2.6, 20.752], [8.115, 4.947, 17.226], [8.143, 0.395, 24.868], [1.142, 9.46, 23.339], [2.892, 1.544, 24.446], [10.111, 8.013, 20.758], [4.447, 3.99, 21.173], [8.141, 8.091, 24.813], [2.937, 7.862, 20.68], [4.641, 8.088, 24.811], [8.144, 2.837, 24.816], [4.641, 4.206, 23.343], [6.392, 5.325, 23.052], [8.142, 4.212, 23.345], [2.684, 3.942, 19.188], [2.961, 1.29, 19.139], [-0.01, 8.787, 18.935], [1.144, 8.089, 24.812], [4.643, 9.46, 23.339], [1.045, 1.484, 20.81], [7.693, 0.813, 18.614], [1.144, 5.648, 24.869], [9.709, 0.96, 19.087], [6.387, 2.798, 22.864], [9.696, 6.333, 19.667], [1.132, 3.988, 21.24], [5.725, 6.087, 15.638], [4.416, 8.139, 15.968], [0.672, 5.713, 17.314], [3.601, 4.863, 15.098], [1.293, 0.13, 17.317], [6.286, 4.258, 19.501], [3.638, 2.623, 16.783], [8.755, 8.006, 12.735], [8.805, 7.722, 17.375], [8.166, 3.642, 16.827], [-0.158, 1.158, 15.766], [1.088, 3.45, 16.291], [2.089, 8.216, 16.823], [0.869, 4.592, 16.749], [5.642, 10.379, 15.433], [3.033, 10.239, 15.026]]}, "run_times": ["melt and quench of 2 cells with the learned potential PET-MAD, 64 runs (161 atoms): 2,412 to 5,776 s each on 4 vCPUs (AMD EPYC, Intel Xeon).", "r²SCAN relaxation, 127 runs (161 atoms): 145 to 1,361 s each on 16 vCPUs (AMD EPYC, Intel Xeon).", "HSE06 single point, 4 runs (161 atoms): 415 to 1,049 s each on 16 vCPUs (AMD EPYC, Intel Xeon)."]}